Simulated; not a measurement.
{"series": "Se_S in monolayer WS₂", "what_changes": "the biaxial strain", "about": "These values are gathered from the members' own records, and the series may have further members that aren't given here. A pair of members is compared in the methods that have both. The methods disagree on it if two put it in opposite orders, each by more than any stated margin, and it's otherwise too close to tell if one is within that margin. Signs are counted likewise. A percentage is null where the mean size is within the margin. Agreement between methods doesn't show that they're right.", "quantities": [{"quantity": "the neutral defect's formation energy, with every element from its own phase, in eV", "methods_and_checks": ["Plane-wave DFT, of single defects or pairs in free-standing monolayers, in cells of 72 to 252 sites at Γ, with no spin–orbit coupling. Each charge's lowest shape and spin was searched for, and charged cells are corrected to a lone defect. HSE06, r²SCAN+rVV10 and rev-vdW-DF2 are relaxed on their own lattices. The screened hybrid, whose exact exchange follows the sheet's screening, is a single point on HSE06's structure. X_Y is X on a site of Y, v a vacancy, ad an adatom and i an interstitial. The levels missed their lab check, by about 15% of the gap against 12 that were measured on substrates, and ordered those no better than chance. HSE06's type of doping was right in 24 of 26 cases. No formation energy was checked against a measurement."], "members": [{"member": "-2%", "HSE06": 0.48, "r²SCAN+rVV10": 0.54, "rev-vdW-DF2": 0.57}, {"member": "0%", "HSE06": 0.4, "r²SCAN+rVV10": 0.46, "rev-vdW-DF2": 0.5}, {"member": "+2%", "HSE06": 0.32, "r²SCAN+rVV10": 0.39, "rev-vdW-DF2": 0.43}, {"member": "+4%", "HSE06": 0.24, "r²SCAN+rVV10": 0.31, "rev-vdW-DF2": 0.36}], "agreement": {"margin": 0.1, "all methods": {"on_each_member's_sign": {"agree": 4, "disagree": 0}, "on_each_pair's_order": {"agree": 3, "disagree": 0, "too_close_to_tell": 3}}, "r²SCAN+rVV10 against HSE06": {"on_each_member's_sign": {"agree": 4, "disagree": 0}, "on_each_pair's_order": {"agree": 3, "disagree": 0, "too_close_to_tell": 3}, "mean_difference": 0.065, "mean_absolute_difference_as_percent_of_the_mean_size": 18.1, "mean_absolute_difference_in_changes_between_members_as_percent_of_their_mean_size": 5.0}, "rev-vdW-DF2 against HSE06": {"on_each_member's_sign": {"agree": 4, "disagree": 0}, "on_each_pair's_order": {"agree": 3, "disagree": 0, "too_close_to_tell": 3}, "mean_difference": 0.105, "mean_absolute_difference_as_percent_of_the_mean_size": 29.2, "mean_absolute_difference_in_changes_between_members_as_percent_of_their_mean_size": 12.5}}}]}